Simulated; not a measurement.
{"formula": "Rb2VS3", "space_group": "C2/m", "property": "electric field gradients and quadrupole couplings", "method": {"name": "r²SCAN+rVV10", "program": "dft", "known_error": "In our tests on 74 crystals, 83 quadrupole couplings of various elements lay typically 10% from the measured ones, and within 25% four times in five, though small ones can be far off."}, "notes": ["The gradients are for atoms at rest. Vzz is the tensor's principal value of largest size. A coupling is the size of eQVzz/h, for the isotope's tabulated quadrupole moment Q (Stone, IAEA, INDC(NDS)-0833, 2021). A site's number counts its element's sites in the structure's order."], "caution": "Some of these results are doubtful; see the notes after them.", "values": {"sites": {"Rb1": {"Vzz_1e21_V_per_m2": 3.01, "asymmetry": 0.79, "isotope": "87Rb", "quadrupole_coupling_size_MHz": 9.71, "highest_NQR_line_MHz": 5.33}, "Rb2": {"Vzz_1e21_V_per_m2": 1.83, "asymmetry": 0.6, "isotope": "87Rb", "quadrupole_coupling_size_MHz": 5.9, "highest_NQR_line_MHz": 3.12}, "V": {"Vzz_1e21_V_per_m2": 5.47, "asymmetry": 0.63, "Vzz_axis": "at 34° to its shortest bond (to S)", "isotope": "51V", "quadrupole_coupling_size_MHz": 6.88, "highest_NQR_line_MHz": 1.41}, "S1": {"Vzz_1e21_V_per_m2": -1.85, "asymmetry": 0.94, "isotope": "33S", "quadrupole_coupling_size_MHz": 3.1, "highest_NQR_line_MHz": 1.76}, "S2": {"Vzz_1e21_V_per_m2": 1.74, "asymmetry": 0.66, "isotope": "33S", "quadrupole_coupling_size_MHz": 2.91, "highest_NQR_line_MHz": 1.56}, "S3": {"Vzz_1e21_V_per_m2": 1.72, "asymmetry": 0.57, "isotope": "33S", "quadrupole_coupling_size_MHz": 2.88, "highest_NQR_line_MHz": 1.52}}}, "structure": {"cell": {"a": 13.144, "b": 6.922, "c": 9.516, "beta": 125.24}, "sites": [["Rb", "4i", 0.0833, 0, 0.3583], ["Rb", "4i", 0.2946, 0, 0.1832], ["V", "4i", 0.3931, 0, 0.8341], ["S", "4g", 0, 0.2472, 0], ["S", "4i", 0.2086, 0, 0.7755], ["S", "4i", 0.3935, 0, 0.609]], "relaxed_in": "r²SCAN+rVV10", "starting_structure": "a guess, made by putting other elements into another crystal's structure, and relaxing or resizing it with learned potentials"}, "ground_state": {"method": "r²SCAN+rVV10", "program": "dft", "energy_above_hull_meV_per_atom": 3, "magnetic_order": "none"}, "notes_on_the_results": {"notes": ["By Löwdin's projections, V's d orbitals hold 3.78 electrons, and dxy + dx²−y² − (dxz + dyz)/2 − dz² is +0.46, with z along the axis of Vzz. These counts move charge from anions to cations, so they compare only between sites with like neighbours, and to about 0.03 electron. A positive imbalance makes Vzz more positive, but uneven p orbitals, which aren't counted, often outweigh it.", "Where the asymmetry is near 1, Vzz's sign and axis say little.", "The remaining notes are on the crystal's structure and ground state.", "The crystal's relaxation began in space group P-1 with 12 atoms in the primitive cell, and ended within 0.03 Å of the higher symmetry of space group C2/m.", "At its size, the gap in r²SCAN+rVV10 is typically 20 to 40% too narrow, by our tests, and can be under half the real one."]}, "run_times": {"this_property": ["r²SCAN+rVV10 single point with electric field gradients (12 atoms, 120 k-points): 16 s on 16 vCPUs (Intel Xeon).", "r²SCAN+rVV10 single point (12 atoms, 120 k-points): 32 s on 16 vCPUs (Intel Xeon).", "Together these used 13 vCPU-minutes."]}}